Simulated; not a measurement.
{"formula": "Sn5Te7", "space_group": "P-3m1", "property": "vacancy", "of": {"defect": "Sn vacancy", "site": ["Sn", "1a", 0, 0, 0], "charge": 0}, "method": {"name": "r²SCAN+rVV10 supercell, relaxed in a fixed cell", "program": "dft", "known_error": "In 25 pure metals the vacancy's energy was 0.3 eV from the measured one on average and up to 1.1 eV off; no alloy or metallic compound was checked, and of magnetic compounds only two oxides, whose O vacancies were 0.3 and 0.9 eV too high."}, "notes": ["It is in a supercell of 84 atoms that repeats every 11.3 Å.", "Its cell was run without spin, so no moment was looked for.", "In the compound the chemical potential of Sn is at most its element's, and wherever it is lower, the vacancy costs less by as much.", "An element's sites are numbered in the order in which the structure lists them.", "The values leave out spin–orbit coupling."], "structure": {"cell": {"a": 4.265, "c": 24.149}, "sites": [["Sn", "1a", 0, 0, 0], ["Sn", "2d", "1/3", "2/3", 0.1615], ["Sn", "2d", "1/3", "2/3", 0.42], ["Te", "1b", 0, 0, 0.5], ["Te", "2c", 0, 0, 0.2293], ["Te", "2d", "1/3", "2/3", 0.6482], ["Te", "2d", "1/3", "2/3", 0.9241]], "relaxed_in": "r²SCAN+rVV10", "starting_structure": "a guess, made by putting other elements into another crystal's structure, and relaxing or resizing it with learned potentials"}, "values": {"formation_energy_with_its_atom_put_in_its_element_eV": 0.77, "the_same_with_no_atom_moved_eV": 1.08, "element_as": "grey Sn (space group Fd-3m)", "change_of_net_moment_muB": null}, "ground_state": {"method": "r²SCAN+rVV10", "program": "dft", "energy_above_hull_meV_per_atom": 0, "magnetic_order": "none"}, "notes_on_the_results": {"notes": ["Of the sites that DFT relaxed, the cheapest is Sn1.", "Relaxing moves the nearest atoms: 6 Te by 0.11 Å inwards.", "A learned potential (PET-OMat) gave DFT its first guesses, and found no other low minimum by pushing the atoms around this vacancy. Also relaxed: Sn2, 0.64 eV higher (its largest move is Sn's 0.14 Å); Sn3, 0.74 eV higher (its largest move is Sn's 0.17 Å). That comparison is only on the relaxation's coarser k-points."]}, "run_times": {"this_property": ["The learned potential PET-OMat, relaxations of a supercell with a vacancy (83 atoms, 3 defect positions): 98 s on 16 vCPUs (AMD EPYC).", "r²SCAN+rVV10 relaxation in a fixed cell, 4 runs (12 k-points): from 2.6 min (84 atoms, 5 steps) to 6.5 min (83 atoms, 6 steps) on 16 vCPUs (Intel Xeon), summing to 16 min.", "r²SCAN+rVV10 single point, 6 runs: from 48 s (12 atoms, 420 k-points) to 7.7 min (84 atoms, 60 k-points) on 16 vCPUs (Intel Xeon), summing to 23 min.", "r²SCAN+rVV10 single point (12 atoms, 84 k-points): 84 s on 4 vCPUs (Intel Xeon).", "Together these used 11 vCPU-hours.", "Its runs, timed or not, include those on the perfect crystal, but not any shared ones behind its element's energy."]}}